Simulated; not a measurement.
{"formula": "Ag2SnGeS4", "space_group": "Pmn2_1", "property": "effective masses", "method": {"name": "r²SCAN without spin–orbit coupling or phonons, as the bare bands' conductivity masses, averaged over each edge's carriers at 300 K", "program": "The DFT code and BoltzTraP2 26.3.1", "known_error": "In our tests against HSE06 with spin–orbit coupling, r²SCAN's mean masses were 8% off for the electrons of 12 semiconductors and 13% off for the holes of nine, which were mostly too light."}, "notes": ["A carrier's mass is the harmonic mean over directions.", "The distance to the next band is the least at one k-point, among the states within 0.1 eV of the edge.", "Spin–orbit coupling on its heavy atoms can change the masses markedly.", "Spin–orbit coupling splits a degenerate valence top, and can make the holes' density-of-states mass lighter.", "Coordinates of k are in the reciprocal axes of the conventional cell.", "The remaining notes are on the crystal's structure and ground state.", "r²SCAN puts Cu's and Ag's filled d levels too high, so such a compound's gap is typically 0.6 to 1.1 eV too narrow, and can close."], "values": {"electron_mass_mₑ": 0.76, "electron_masses_by_direction_mₑ": {"along c": 0.55, "along a": 0.62, "along b": 1.8}, "electron_density_of_states_mass_mₑ": 1.5, "effective_density_of_conduction_states_at_300_K_per_cm3": 4.5e+19, "conduction_bottom_at": "near k = (0, 0.5, 0.37)", "distance_to_the_next_conduction_band_eV": 0.05, "hole_mass_mₑ": 0.52, "hole_masses_by_direction_mₑ": {"along a": 0.2, "along b": 1.3, "along c": 7.0}, "hole_density_of_states_mass_mₑ": 2.2, "effective_density_of_valence_states_at_300_K_per_cm3": 8e+19, "valence_top_at": "zone-boundary point k = (0.5, 0.5, 0.5)", "distance_to_the_next_valence_band_eV": 0.0}, "structure": {"cell": {"a": 9.177, "b": 6.549, "c": 6.229}, "sites": [["Ag", "4b", 0.2464, 0.2007, 0], ["Sn", "2a", 0, 0.7357, 0.0324], ["Ge", "2a", 0, 0.3385, 0.4964], ["S", "2a", 0, 0.347, 0.1324], ["S", "2a", 0, 0.663, 0.6123], ["S", "4b", 0.2037, 0.1863, 0.5945]], "relaxed_in": "r²SCAN", "starting_structure": "a calculated one from the Alexandria database"}, "ground_state": {"method": "r²SCAN", "program": "dft", "energy_above_hull_meV_per_atom": 11, "magnetic_order": "none"}, "notes_on_the_results": {"notes": ["Two bands meet at the valence top."]}, "run_times": {"this_property": ["r²SCAN single point with band energies, 6 runs (16 atoms, 24 k-points): from 20 s (bands at 36 k-points) to 49 s (bands at 320 k-points) on 16 vCPUs (AMD EPYC), summing to 4.1 min.", "r²SCAN single point with band energies (16 atoms, 24 k-points, bands at 1 k-point): 13 s on 4 vCPUs (AMD EPYC).", "BoltzTraP2, band interpolation and Boltzmann transport (16 atoms, 6 bands, 716 irreducible k-points): 15 s on 4 vCPUs (Intel Xeon).", "Together these used 68 vCPU-minutes."]}}